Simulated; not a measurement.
{"formula": "TaPt4Zn3", "space_group": "P4/mmm", "property": "Bader charges", "method": {"name": "r²SCAN, with Bader's analysis of the density", "program": "our DFT code", "known_error": "In our tests on over 100 crystals, our DFT code's and VASP's mean charges of an element differed by 0.01 e in the median, and by about 0.3 e at most, in perchlorates, where our DFT code's match a calculation with all the electrons."}, "notes": ["Sites are numbered by element in the order of the structure's list, and are given only where an element's atoms differ by 0.05 e or more.", "A Bader charge is not an oxidation state: in a salt it's usually smaller, and in an alloy it also counts how the atoms share the space.", "Our own script averages the atoms' charges, and gives any maximum of the density on a bond between two like atoms of a non-metal or metalloid to those atoms.", "Electrons between the atoms, as in an electride, count as an atom's unless the density has a maximum there.", "The values leave out spin–orbit coupling."], "structure": {"cell": {"a": 2.847, "c": 14.476}, "sites": [["Ta", "1a", 0, 0, 0], ["Pt", "2h", 0.5, 0.5, 0.1348], ["Pt", "2h", 0.5, 0.5, 0.3791], ["Zn", "1b", 0, 0, 0.5], ["Zn", "2g", 0, 0, 0.26]], "relaxed_in": "r²SCAN", "starting_structure": "a calculated one from the Alexandria database"}, "values": {"mean_charges_e": {"Ta": 1.3, "Pt": -0.8, "Zn": 0.64}, "charges_of_unlike_sites_e": {"Pt1": -0.93, "Pt2": -0.67, "Zn1": 0.67, "Zn2": 0.62}, "mean_basin_volumes_Å3": {"Ta": 13.0, "Pt": 18.4, "Zn": 10.3}}, "ground_state": {"method": "r²SCAN", "program": "our DFT code", "energy_above_hull_meV_per_atom": 9, "magnetic_order": "none"}, "run_times": {"this_property": ["Our DFT code, r²SCAN single point with Bader charges (8 atoms, 864 k-points): 31 s on 4 vCPUs (AMD EPYC)."]}}